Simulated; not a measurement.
{"formula": "YCo(CN)6", "space_group": "P6_3/mmc", "property": "Seebeck coefficient against doping and temperature", "of": {"carriers": "holes"}, "method": {"name": "Boltzmann equation at a constant relaxation time, on r²SCAN's bands with spin–orbit coupling", "program": "The DFT code and BoltzTraP2 26.3.1", "known_error": "In our only tests with gaps over 1 eV in r²SCAN, on three oxides and TiCoSb, whose gaps reach 2.2 eV, it fell short of all 14 measured coefficients, typically by a third. Our checks add no k-points between the lines that a note describes, so a value can occasionally be off by several times what they show, above all where many bands cross near an edge, as in a supercell."}, "notes": ["Each mass is that of one parabolic band with as many holes and the same conductivity or Seebeck coefficient.", "The values without an axis are for grains of all orientations side by side.", "While one sign of carrier conducts, the coefficient depends on how the relaxation time changes with energy, and not on its length. The second set of values has scattering in proportion to the density of states, which in doped crystals missed measurements by more, nearly always falling short, and sometimes had the wrong sign.", "Doping only moves the Fermi level in the static crystal's bands, which is crude at 10²¹ per cm³. Phonon drag and polarons are left out, and whether the crystal can be so doped or so heated isn't calculated.", "The remaining notes are on the crystal's structure and ground state.", "The gap in r²SCAN is typically 20 to 30% too narrow, by our tests.", "r²SCAN puts the magnetic metals Cr, Fe and Co too low in energy beside many of their compounds, so this crystal's energy above the hull may be too high."], "caution": "Some of these results are doubtful; see the notes after them.", "values": {"net_doping_per_cm3": [1e+18, 1e+19, 1e+20, 1e+21], "seebeck_coefficient_microvolt_per_K": {"300 K": [726, 528, 329, 130], "600 K": [781, 583, 384, 187], "900 K": [815, 617, 418, 220]}, "seebeck_coefficient_with_scattering_by_density_of_states_microvolt_per_K": {"300 K": [708, 510, 310, 106], "600 K": [763, 564, 366, 168], "900 K": [804, 605, 407, 210]}, "seebeck_coefficient_by_axis_microvolt_per_K": {"a": {"300 K": [753, 555, 357, 161], "600 K": [806, 607, 409, 210], "900 K": [832, 634, 435, 236]}, "c": {"300 K": [711, 513, 314, null], "600 K": [null, null, null, null], "900 K": [null, null, null, null]}}, "conductivity_over_relaxation_time_1e18_per_ohm_m_s": {"300 K": [0.005, 0.05, 0.49, 4.3], "600 K": [0.0032, 0.032, 0.32, 2.9], "900 K": [0.0024, 0.024, 0.24, 2.2]}, "conductivity_over_relaxation_time_by_axis_1e18_per_ohm_m_s": {"a": {"300 K": [0.0027, 0.027, 0.27, 2.6], "600 K": [0.0022, 0.022, 0.22, 2.1], "900 K": [0.0018, 0.018, 0.18, 1.7]}, "c": {"300 K": [0.0095, 0.095, 0.93, null], "600 K": [null, null, null, null], "900 K": [null, null, null, null]}}, "fermi_level_below_the_valence_band_top_eV": {"300 K": [-0.17, -0.11, -0.05, 0.02], "600 K": [-0.39, -0.27, -0.15, -0.02], "900 K": [-0.62, -0.45, -0.27, -0.08]}, "conductivity_mass_in_electron_masses": {"300 K": [5.7, 5.7, 5.7, 6.6], "600 K": [8.7, 8.7, 8.8, 9.8], "900 K": [12, 12, 12, 13]}, "seebeck_mass_in_electron_masses": {"300 K": [6.1, 6.1, 6.0, 5.0], "600 K": [4.6, 4.6, 4.6, 4.3], "900 K": [4.0, 4.0, 4.0, 3.8]}, "highest_power_factor_over_relaxation_time_1e10_W_per_m_K2_s": {"300 K": 8.4, "600 K": 10, "900 K": 11}, "doping_at_that_power_factor_per_cm3": {"300 K": 5e+20, "600 K": 9e+20, "900 K": 1e+21}, "seebeck_coefficient_at_that_power_factor_microvolt_per_K": {"300 K": 186, "600 K": 193, "900 K": 220}, "gap_of_these_bands_eV": 4.71}, "structure": {"cell": {"a": 7.413, "c": 13.001}, "sites": [["Y", "2c", "1/3", "2/3", 0.25], ["Co", "2a", 0, 0, 0], ["C", "12k", 0.1183, 0.2366, 0.0833], ["N", "12k", 0.191, 0.382, 0.136]], "relaxed_in": "r²SCAN", "starting_structure": "a calculated one from the Materials Cloud three-dimensional crystals database, as copied in the data set Massive Atomic Diversity"}, "ground_state": {"method": "r²SCAN", "program": "dft", "energy_above_hull_meV_per_atom": 235, "magnetic_order": "none"}, "notes_on_the_results": {"notes": ["The holes are so heavy that they may hop rather than move in bands, which the calculation assumes.", "The bands have a gap of 4.71 eV, against a gap of 4.72 eV without spin–orbit coupling.", "The sums count the calculated bands' states within 1.2 eV of the band edges, with BoltzTraP2's limit on the Fermi function's argument (fd._FD_XMAX) set to 60. For the second set, our script finds the mean squared velocity at each energy in bins of 0.005 meV, on up to eight randomly shifted k-meshes.", "BoltzTraP2 interpolated the bands from 42 k-points that symmetry leaves distinct, and misses further points near the edges by about 2 meV. The crystal's lattice planes lie up to 13.0 Å apart, so each k-point near a band edge was put on a line of 12 across the zone, at right angles to those planes. As a check, the sums were repeated with lines of half as many, and with a Fourier series that is smoother from one line to the next, each time with other random shifts. That changes the given tables of Seebeck coefficients and conductivities by 5% or less, with a coefficient's size taken as at least 86 μV/K and at most 500. Any that it changes by over 5%, or doesn't give, is null, as is an axis's coefficient wherever its conductivity is. So is any mass or power factor that rests on one, or itself changes by over 10%, or whose best doping isn't settled.", "The highest power factor is sought among the dopings of 10¹⁷ to 10²¹ per cm³ that give the coefficient the carriers' own sign, and leave the Fermi level within 0.5 eV of the gap. At 900 K it is still rising at one of those limits."]}, "run_times": {"this_property": ["r²SCAN+SOC single point with band energies, 2 runs (28 atoms, 18 k-points): 24 s (bands at 10 k-points) and 55 s (bands at 39 k-points) on 16 vCPUs (AMD EPYC).", "r²SCAN+SOC single point with band energies (28 atoms, 18 k-points, bands at 35 k-points): 71 s on 16 vCPUs (Intel Xeon).", "BoltzTraP2, band interpolation and Boltzmann transport, 3 runs (28 atoms, 22 bands): from 27 s (24 irreducible k-points) to 38 s (42 irreducible k-points) on 4 vCPUs (AMD EPYC), summing to 93 s.", "Together these used 46 vCPU-minutes."]}}